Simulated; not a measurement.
{"formula": "CuNb13O33", "space_group": "C2/m", "property": "point defect", "of": {"defect": "W on Nb's site", "site": ["Nb", "4i", 0.0694, 0, 0.7285]}, "method": {"name": "HSE06 supercell at one k-point, with the atoms held where r²SCAN left them after a search in PBEsol, and corrected for its size", "program": "VASP 6.6.1, with our DFT code for the band gap and the permittivities, and pydefect 0.10.1 for the correction"}, "notes": ["Only the nearest neighbours are listed, so longer bonds may be left out.", "A shallow level's depth isn't the hybrid's own, since the model takes its mass and permittivity from the study in r²SCAN.", "The remaining notes are on the crystal's structure and ground state.", "r²SCAN binds monovalent Cu in oxides too weakly against divalent Cu and the metal, by about 0.1 eV for each Cu atom in our test against measurement. So it makes Cu₂O unstable against CuO and Cu, though the real one is stable.", "r²SCAN puts Cu's and Ag's filled d levels too high, so such a compound's gap is typically 0.8 to 1.5 eV too narrow, and can close."], "caution": "Some of these results are doubtful; see the notes after them.", "values": {"host_band_gap_eV": 1.97, "stable_charges": [1, 0], "transition_levels": [{"charges": "+1/0", "above_valence_band_eV": 1.97, "below_conduction_band_eV": 0.0, "kind": "shallow donor"}]}, "structure": {"cell": {"a": 22.619, "b": 3.811, "c": 15.502, "beta": 91.55}, "sites": [["Cu", "2a", 0, 0, 0], ["Nb", "2c", 0, 0, 0.5], ["Nb", "4i", 0.0694, 0, 0.7285], ["Nb", "4i", 0.088, 0, 0.1805], ["Nb", "4i", 0.1389, 0, 0.9665], ["Nb", "4i", 0.156, 0, 0.4082], ["Nb", "4i", 0.2242, 0, 0.6384], ["Nb", "4i", 0.2927, 0, 0.8726], ["O", "2d", 0, 0.5, 0.5], ["O", "4i", 0.0125, 0, 0.2116], ["O", "4i", 0.0345, 0, 0.6198], ["O", "4i", 0.0731, 0, 0.0486], ["O", "4i", 0.0825, 0, 0.4531], ["O", "4i", 0.102, 0, 0.8649], ["O", "4i", 0.129, 0, 0.2896], ["O", "4i", 0.1526, 0, 0.6931], ["O", "4i", 0.1821, 0, 0.113], ["O", "4i", 0.1959, 0, 0.5267], ["O", "4i", 0.2235, 0, 0.9307], ["O", "4i", 0.2512, 0, 0.3624], ["O", "4i", 0.2664, 0, 0.7637], ["O", "4i", 0.3201, 0, 0.5989], ["O", "4i", 0.3456, 0, 0.0028], ["O", "4i", 0.3884, 0, 0.8336], ["O", "4i", 0.4294, 0, 0.2536]], "relaxed_in": "r²SCAN", "starting_structure": "a measured one from the Crystallography Open Database"}, "ground_state": {"method": "r²SCAN", "program": "our DFT code", "energy_above_hull_meV_per_atom": 3, "magnetic_order": "none"}, "notes_on_the_results": {"notes": ["By its imaginary polar vibration the perfect crystal would distort at 0 K, and these numbers are for the undistorted form.", "Charges from +1 to −1 were calculated, in a supercell of 141 atoms whose images lie 11.4 Å apart. There, at one mean-value k-point, away from Γ, VASP relaxed twelve defect structures with PBEsol, and then, with r²SCAN, the best at each charge that the defect held. A relaxation stops, often at its first step in the second functional, once it is predicted to gain under 4 meV more in the first or 8 meV in the second, and that gain is counted. One that runs out of steps may have up to 50 meV left. The size correction (after Kumagai and Oba) uses a static permittivity taken as 42 to over 200 by axis. In our DFT code's perturbation theory with r²SCAN a polar vibration is imaginary, at 131i cm⁻¹, so the crystal has no static permittivity of its own, and that vibration is taken as real and very soft. Of three sites it is on the one that is lowest at a charge of +1, by 0.54 and 0.65 eV in PBEsol. Its other charges were started only there, and on another site its levels may differ. Of the seven sites that Nb has, only three were calculated.", "VASP then ran HSE06 on two of the defect's structures and on the perfect cell, with the atoms held. Those are the states that were stable in r²SCAN or might become so, with any other spin that lay lowest in PBEsol but that neither of the two could hold, and the hybrid hasn't tested any other charge. The valence-band top is the perfect cell's highest level, moved by r²SCAN's step from its k-point to the true top, and the gap of 2.0 eV is HSE06's by our DFT code.", "As the Fermi level rises through the gap, the defect's charge goes from +1 to 0. (+1/0) is shallow: no deeper state of its electron was found, and a hydrogen-like model with a calculated band mass of 0.83 free-electron masses binds it by under 0.01 eV. No negative state was found to be stable in the gap.", "Counting from the valence-band top, the study from r²SCAN's energies, in the same gap, has (+1/0) shallow, under 0.01 eV from the conduction-band bottom by a hydrogen-like model.", "At a charge of +1, it has 6 O at 1.75 to 2.15 Å, where Nb had 6 O at 1.84 to 2.22 Å.", "In HSE06 some of the charge is in a band at a charge of 0, so that state is left out.", "Where W has a partly filled d or f shell, its levels are less sure, since its structures and spins come from semilocal functionals, and a hybrid too can misplace such a shell. At a charge of −1 the extra electrons spread widely from each of the search's usual starting structures that settled in PBEsol, whose conduction band lies too low. So four distorted starting structures were relaxed again at a k-point where that band lies 0.26 eV higher. None gave a settled structure with those electrons localised in the gap. A DX centre isn't ruled out.", "These further numbers aren't settled. A state at a charge of 0 isn't counted, since some of the charge is in a band. If it is counted, then by HSE06's own states, at +1 and 0, (+1/0) lies 0.04 eV below the conduction-band bottom. The energy of so spread an electron depends on the cell. At its one k-point, the perfect crystal's lowest empty level lies 0.04 eV above the conduction-band bottom, and the electron gains up to 0.07 eV by exchange with itself."], "on_the_method": {"known_error": "Twenty donors' levels were 0.13 eV from measured ones on average, but the eight deeper than 0.1 eV were 0.3 off and the worst 1.2."}}, "run_times": {"this_property": ["Our DFT code, r²SCAN single point (47 atoms, 20 k-points): 11 s on 16 vCPUs (AMD EPYC).", "Our DFT code, HSE06 single point with band energies (47 atoms, 20 k-points, bands at 3 k-points): 8.5 min on 32 vCPUs (Intel Xeon).", "Our DFT code, r²SCAN single point with band energies (47 atoms, 40 k-points, bands at 4 k-points): 11 s on 16 vCPUs (AMD EPYC).", "Our DFT code, r²SCAN DFPT Γ-point phonons, permittivity and Born charges with their ground state (47 atoms, 40 k-points, further k-points of its own for the field's response): 9.4 min on 16 vCPUs (AMD EPYC).", "pydefect, finite-size charge corrections, 16 runs: 2 to 4 s each on 4 vCPUs (AMD EPYC), summing to 48 s.", "Its runs, timed or not, include those on the perfect crystal, and the semilocal search for the defect's structures."]}}